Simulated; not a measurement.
{"formula": "Mg4Pd3Pt", "space_group": "R-3m", "property": "plasma frequency and Fermi velocity", "method": {"name": "r²SCAN", "program": "The DFT code and BoltzTraP2 26.3.1", "known_error": "In our tests on 28 metals, its plasma frequencies missed the measured ones by 13% in the median and were mostly too high, most of all in the magnets Fe and FeSn, at 1.7 and 2.6 times the measured."}, "notes": ["BoltzTraP2 interpolated the bands from 3818 irreducible k-points. The sums over the Fermi surface are at 300 K, without spin–orbit coupling. The plasma frequency is Drude's, unscreened. All electrons are taken to have one mean free path λ, which isn't calculated. Correlations that make electrons heavier are left out."], "structure": {"cell": {"a": 4.453, "c": 21.822}, "sites": [["Mg", "6c", 0, 0, 0.1256], ["Mg", "6c", 0, 0, 0.3756], ["Pd", "3a", 0, 0, 0], ["Pd", "6c", 0, 0, 0.2505], ["Pt", "3b", 0, 0, 0.5]], "relaxed_in": "r²SCAN", "starting_structure": "a calculated one from the Alexandria database"}, "values": {"plasma_frequency_eV": 6.46, "rms_fermi_velocity_1e5_m_per_s": 8.31, "resistivity_times_mean_free_path_1e-16_ohm_m2": 10.4, "lowest_plasma_frequency_eV": 6.37, "highest_plasma_frequency_eV": 6.5, "resistivity_times_mean_free_path_along_best_axis_1e-16_ohm_m2": 10.3, "resistivity_times_mean_free_path_along_worst_axis_1e-16_ohm_m2": 10.5}, "ground_state": {"method": "r²SCAN", "program": "dft", "energy_above_hull_meV_per_atom": 1, "magnetic_order": "none"}, "notes_on_the_results": {"notes": ["The plasma frequency is 6.50 eV in the ab plane and 6.37 along c, with a root mean square of 6.46. On their own k-mesh, these sums have 0.36 states per eV and atom at the Fermi level.", "The resistivity times λ is 10.3 × 10⁻¹⁶ Ω m² in the ab plane and 10.5 along c, with a harmonic mean of 10.4."]}, "run_times": {"this_property": ["r²SCAN single point with band energies, 2 runs (8 atoms, 392 k-points): 15 s (bands at 88 k-points) and 22 s (bands at 169 k-points) on 4 vCPUs (AMD EPYC).", "r²SCAN single point with band energies, 9 runs (8 atoms, 392 k-points): from 7 s (bands at 320 k-points) to 24 s (bands at 1,272 k-points) on 16 vCPUs, summing to 2.4 min.", "BoltzTraP2, band interpolation and Boltzmann transport, 4 runs (8 atoms, 5 bands): from 17 s (88 irreducible k-points) to 31 s (1,248 irreducible k-points) on 4 vCPUs (AMD EPYC), summing to 84 s.", "BoltzTraP2, band interpolation and Boltzmann transport (8 atoms, 5 bands, 3,818 irreducible k-points): 74 s on 32 vCPUs (AMD EPYC).", "Together these used 86 vCPU-minutes."]}}